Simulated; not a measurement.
{"formula": "Mg6PtAg2", "space_group": "P-3m1", "property": "optical response and colour of a metal", "method": {"name": "r²SCAN", "program": "dft", "known_error": "In our tests on 21 metals, its reflectance near 633 nm missed the measured one by 4 percentage points in the median, but by 19 to 28 in copper, TiN and AuAl₂, and in an earlier test by 38 in VN."}, "notes": ["The spectrum is that of independent particles, without local fields or spin–orbit coupling. The free electrons' damping isn't calculated, but taken as 0.1 eV. The transitions between bands are smeared by 0.1 eV, and their lifetimes, which would smooth peaks and dips, are left out.", "A reflectance is a flat surface's at normal incidence, and the colour is that of its mirror reflection in daylight. They and ε are means over polarisations. The film is free-standing and has that mean ε, and the sunlight is AM1.5G. The sphere is far smaller than the wavelength, and a value for a range is a mean over photon energy.", "r²SCAN puts the filled d bands of Ag too high, so any transitions from them begin too low, in a true metal by some tenths of an eV.", "The lowest plasmon is taken as the first energy at which ε₁ rises through zero with an ε₂ under 2, or under 5 if that zero is sharp. The strongest peak of energy loss can lie far higher. Over 8 eV ε₁ often grazes zero, so the plasmon can be many eV wide, and another zero could have counted. Its energy hasn't been tested against measurement."], "structure": {"cell": {"a": 4.698, "c": 8.769}, "sites": [["Mg", "2c", 0, 0, 0.3008], ["Mg", "2d", "1/3", "2/3", 0.0858], ["Mg", "2d", "1/3", "2/3", 0.4404], ["Pt", "1a", 0, 0, 0], ["Ag", "2d", "1/3", "2/3", 0.7597]], "relaxed_in": "r²SCAN", "starting_structure": "a calculated one from the Alexandria database"}, "values": {"unscreened_plasma_energy_of_free_electrons_eV": 7.07, "least_unscreened_plasma_energy_over_polarisations_eV": 6.8, "polarisation_of_plasmon_and_onset": "none, as they are those of the mean ε", "lowest_plasmon_eV": 10.25, "interband_onset_eV": null, "reflectance_percent": {"450 nm": 78, "550 nm": 80, "633 nm": 80, "650 nm": 79}, "permittivity_at_633_nm": {"ε1": -24, "ε2": 18}, "interband_ε2": {"0.5 eV": 45, "0.75 eV": 36, "1 eV": 27, "1.25 eV": 24, "1.5 eV": 31, "2 eV": 16, "3 eV": 5.3, "5 eV": 2.1}, "plasmonic_quality_−ε1/ε2_at_633_nm": 1.3, "colour_CIELAB": {"L*": 92, "a*": -1, "b*": 2, "C*": 2}, "sunlight_absorbed_by_an_opaque_piece_percent": 21, "daylight_through_a_10_nm_film_percent": 24, "width_of_hyperbolic_range_eV": 0.0, "absorption_of_a_small_sphere_in_water_um2_per_um3": {"400 to 700 nm": 14, "700 to 1350 nm": 3.1}, "mean_interband_ε2_from_800_to_2500_nm": 31}, "ground_state": {"method": "r²SCAN", "program": "dft", "energy_above_hull_meV_per_atom": 77, "magnetic_order": "none"}, "notes_on_the_results": {"notes": ["The free electrons' plasma energy is 7.07 eV (7.2 across c and 6.8 along c). With the transitions between bands, the lowest plasmon lies at 10.25 eV, where the mean ε₁ rises through zero and ε₂, with the free electrons' part, is 1.1.", "The mean ε₂ of the transitions between bands is already over 1 at 0.3 eV, the lowest energy that is looked at, so no onset is given. A clear window, in which it stays under 1 just above the plasmon, is looked for only where the plasmon lies under 5 eV.", "The absorption of a small sphere of it in water has no strong, clear peak between 0.5 and 5 eV, but rises to 235 μm² per μm³ by 5 eV. The sphere's plasmon needs ε₁ near −3.5 and a small ε₂."]}, "run_times": {"this_property": ["r²SCAN single point with independent-particle optics (9 atoms, 405 k-points, 115 bands, k·p interpolation between the k-points): 59 s on 4 vCPUs (AMD EPYC)."]}}